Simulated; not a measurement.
{"formula": "C2H2N6", "space_group": "P2_1/c", "property": "refractive index and optical absorption", "method": {"name": "r²SCAN+rVV10 by independent particles, moved to HSE06's gap, without excitons, local fields, phonons or spin–orbit coupling", "program": "dft", "known_error": "In our tests on three crystals of molecules or rare-gas atoms the refractive index was 6 to 9% too high, partly because their relaxed cells are denser than the measured ones."}, "notes": ["Local fields, which are strong in a molecule or a molecular ion, would lower the index most along its bonds, and can halve the birefringence.", "The onsets rest on HSE06's gap, which is too narrow in such crystals, and leave out excitons, which lower a real edge and so take back much of that error, or reverse it. In our two tests, that gap lay 0.3 and 0.4 eV above the measured edge of absorption.", "The remaining notes are on the crystal's structure and ground state.", "In a crystal of molecules, the gap in r²SCAN+rVV10 was typically 35 to 45% narrower than by G₀W₀ in our tests."], "structure": {"cell": {"a": 3.461, "b": 11.867, "c": 5.154, "beta": 117.92}, "sites": [["C", "4e", 0.013, 0.0101, 0.136], ["H", "4e", 0.0143, 0.1779, 0.3114], ["N", "4e", 0.0169, 0.6675, 0.5927], ["N", "4e", 0.0306, 0.5879, 0.7749], ["N", "4e", 0.0099, 0.1232, 0.1553]], "relaxed_in": "r²SCAN+rVV10", "starting_structure": "a measured one from the Crystallography Open Database"}, "values": {"refractive_index_at_long_wavelengths": 1.88, "electronic_permittivity": 3.53, "refractive_index_at_589_nm": 1.93, "refractive_index_at_589_nm_by_polarisation": {"perpendicular to the bc plane": 1.51, "along c": 2.02, "along b": 2.2}, "birefringence_at_long_wavelengths": 0.623, "birefringence_at_589_nm": 0.692, "abbe_number": 22, "onset_of_direct_absorption_at_1_per_μm_eV": 4.57, "onset_above_band_gap_eV": 0.11, "onset_of_direct_absorption_at_10_per_μm_eV": 4.66, "direct_absorption_at_589_nm_per_μm": 0, "efficiency_of_an_ideal_solar_cell_0.5_μm_thick_by_direct_absorption_percent": 0.0}, "ground_state": {"method": "r²SCAN+rVV10", "program": "dft", "energy_above_hull_meV_per_atom": 412, "magnetic_order": "none"}, "notes_on_the_results": {"notes": ["Every transition is moved up by 0.85 eV, which makes the least direct gap 4.57 eV, as in HSE06. The band gap in HSE06 is 4.46 eV, and without phonons nothing is absorbed between the two.", "The transition across r²SCAN+rVV10's least direct gap, at Γ, is allowed: its Kane energy 2|p|²/m is 1.76 eV, as a mean over polarisations. That is summed over the 2 transitions within about 0.03 eV of the lowest.", "Some polarisation reaches 1 per μm at 4.57 eV, and at 4.86 eV all of them do, a spread of 0.29 eV. The first polarisation lies along b and the last at 38° from a, 90° apart.", "Up to 12 eV, the mean ε₂, smoothed by 0.1 eV, has peaks of 8.4 at 5.5 eV, 0.29 at 7.4 eV and 7.2 at 9.1 eV.", "The remaining notes are on the crystal's structure and ground state.", "Its volume ends 6% smaller than in the measured structure from which it began. The calculation leaves out thermal and zero-point expansion."]}, "run_times": {"this_property": ["HSE06 single point with band energies (20 atoms, 24 k-points, bands at 5 k-points): 12 s on 16 vCPUs (AMD EPYC).", "r²SCAN+rVV10 single point with independent-particle optics (20 atoms, 96 k-points, 88 bands, k·p interpolation between the k-points): 42 s on 4 vCPUs (AMD EPYC).", "r²SCAN+rVV10 single point with independent-particle optics (20 atoms, 96 k-points, 1 k-point for the optics, 31 empty bands): 24 s on 4 vCPUs (AMD EPYC).", "Together these used 7.6 vCPU-minutes."]}}